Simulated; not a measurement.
{"formula": "Mg3PdGa3", "space_group": "C2/m", "property": "plasma frequency and Fermi velocity", "method": {"name": "r²SCAN", "program": "The DFT code and BoltzTraP2 26.3.1", "known_error": "In our tests on 28 metals, its plasma frequencies missed the measured ones by 13% in the median and were mostly too high, most of all in the magnets Fe and FeSn, at 1.7 and 2.6 times the measured."}, "notes": ["BoltzTraP2 interpolated the bands from 4591 irreducible k-points. The sums over the Fermi surface are at 300 K, without spin–orbit coupling. The plasma frequency is Drude's, unscreened. All electrons are taken to have one mean free path λ, which isn't calculated. Correlations that make electrons heavier are left out."], "structure": {"cell": {"a": 10.101, "b": 3.373, "c": 15.252, "beta": 104.79}, "sites": [["Mg", "4i", 0.0055, 0, 0.132], ["Mg", "4i", 0.1285, 0, 0.4247], ["Mg", "4i", 0.2472, 0, 0.7297], ["Pd", "4i", 0.2865, 0, 0.1342], ["Ga", "4i", 0.3548, 0, 0.9776], ["Ga", "4i", 0.3973, 0, 0.4263], ["Ga", "4i", 0.485, 0, 0.2803]], "relaxed_in": "r²SCAN", "starting_structure": "a calculated one from the Alexandria database"}, "values": {"plasma_frequency_eV": 4.96, "rms_fermi_velocity_1e5_m_per_s": 8.28, "resistivity_times_mean_free_path_1e-16_ohm_m2": 18.2, "lowest_plasma_frequency_eV": 3.59, "highest_plasma_frequency_eV": 6.5, "resistivity_times_mean_free_path_along_best_axis_1e-16_ohm_m2": 12.0, "resistivity_times_mean_free_path_along_worst_axis_1e-16_ohm_m2": 29.4}, "ground_state": {"method": "r²SCAN", "program": "dft", "energy_above_hull_meV_per_atom": 11, "magnetic_order": "none"}, "notes_on_the_results": {"notes": ["The plasma frequency is 6.50 eV along b, 4.32 at 18° from c and 3.59 at 18° from the normal to the bc plane, with a root mean square of 4.96. On their own k-mesh, these sums have 0.25 states per eV and atom at the Fermi level.", "The resistivity times λ is 12.0 × 10⁻¹⁶ Ω m² along b, 21.1 at 18° from c and 29.4 at 18° from the normal to the bc plane, with a harmonic mean of 18.2."]}, "run_times": {"this_property": ["r²SCAN single point with band energies, 12 runs (14 atoms, 216 k-points): from 16 s (bands at 111 k-points) to 84 s (bands at 1,531 k-points) on 16 vCPUs, summing to 7.9 min.", "BoltzTraP2, band interpolation and Boltzmann transport, 4 runs (14 atoms, 7 bands): from 6 s (111 irreducible k-points) to 23 s (1,840 irreducible k-points) on 4 vCPUs (AMD EPYC), summing to 53 s.", "BoltzTraP2, band interpolation and Boltzmann transport (14 atoms, 7 bands, 4,591 irreducible k-points): 57 s on 32 vCPUs (AMD EPYC).", "Together these used 2.7 vCPU-hours."]}}